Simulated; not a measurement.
{"material": "amorphous Hf₀.₆Al₀.₄O₁.₈ on monolayer MoTe₂", "family": "amorphous insulators on monolayer channels", "design": {"channel": "MoTe2", "host": "Hf", "guest": "Al", "share": 0.4, "nitrogen": 0}, "what": "one periodic stack of amorphous Hf₀.₆Al₀.₄O₁.₈ and monolayer MoTe₂, with two interfaces", "formula": "Al20Hf30Mo12H8O94Te24", "method": "A stack is periodic, with one perfect trigonal prismatic sheet of 12 formula units between the two faces of a film of the insulator. The film was melted and quenched alone by the learned potential PET-MAD, with every mass set to 25 u, and four hydrogens on each face, which extra anions balance (two H₂O in an oxide). Restraints kept it within 21 Å, the anions apart, and each hydrogen on an anion near its face. That potential, with D3's dispersion, laid the sheet on the film and set the stack's height. Then r²SCAN+rVV10 relaxed its atoms for up to about eight steps at Γ, and r²SCAN at one other k-point lined up the sheet and the film's middle by the potentials at their atoms. The insulator's edges are medians over 6 cells of the glass alone, which PET-MAD quenched and r²SCAN relaxed. They are from PBE0 with 1/ε∞ of exact exchange, in one snapshot of PET-MAD's zero-point and 300 K vibrations. The sheet is cut from the 2H crystal, as r²SCAN+rVV10 relaxes that. Its edges are the free sheet's in HSE06, each moved as spin–orbit coupling moves r²SCAN's. The code is our DFT code, but for the crystal, the spin–orbit shifts and the glass's ε∞, which are VASP's.", "check_against_measurements": {"summary": "This method failed its check, against 20 barriers for holes by photoemission on MoS₂ and WS₂ of one or more layers. A change of insulator was 1.31 eV off (root mean square), where 0.5 was allowed and predicting no change gives 1.28. The values were 1.0 eV off, and the worst, one each of TiO₂ and ZnO, 2.5 eV. Three changes of channel on silica were 0.95 eV off, against 0.57. Six conduction edges by internal photoemission were from 0.4 eV too low to 1.4 eV too high. These figures are from before hydrogen was tethered to the anions in the melt. The channel's gap, which the barrier for electrons subtracts, is unchecked, as are the density, the permittivity and the bonds.", "properties": {}}, "caveats": ["The barriers rest on the dipoles of the film's faces, which the potential and the assumed amount of hydrogen set, and the standard errors leave that out. The potential feels no long-range field, and nothing keeps a film unpolarised. So a stack's barriers are for the film's middle, between faces whose own can differ by 2 eV. An insulator that is grown on a sheet may meet it quite differently, and its screening of the sheet's gap isn't included.", "A stack has a gap if r²SCAN gives it over 0.3 eV at its one k-point. The others are averaged in, and the mean is unsound if they are the majority.", "By our own rule, a cell is partly crystallised if its cations' strongest Bragg peak is over half a perfect crystal's. Glassy ones have 0.15 to 0.4 of it, and some lie between.", "The hybrid's gaps of these glasses can miss those of real films by about 2 eV either way. Silica's is 9.9 eV against a measured 8.9 (Afanas'ev and Stesmans, 2000).", "The quick quench leaves defects in some films, such as molecules of water, or silicon with under four anions."], "this_stack": {"electron_barrier_ev": 2.106, "hole_barrier_ev": 3.111, "r2scan_gap_at_one_k_point_ev": 1.506}, "mean_of_all_stacks": {"electron_barrier_ev": 1.986, "hole_barrier_ev": 3.224, "percent_with_a_gap": 100.0}, "partly_crystallised": false, "strongest_bragg_peak_of_the_cations": 0.164, "closest_pair_across_without_hydrogen": {"atoms": "Te–O", "angstrom": 3.25}, "hydrogens_on_no_anion": 0, "oxygens_with_two_or_more_hydrogens": 0, "quench_ps": 13.8, "structure_from_learned_potential": {"lattice_angstrom": [[12.271, 0.0, 0.0], [-6.135, 10.627, 0.0], [0.0, 0.0, 24.488]], "sites_fractional": [["Mo", 0.1597, 0.661, 0.0581], ["Te", 0.8273, 0.326, 0.9842], ["Te", 0.8259, 0.3274, 0.1315], ["Mo", 0.3263, 0.9929, 0.0582], ["Te", 0.9937, 0.6618, 0.9839], ["Te", 0.9918, 0.6589, 0.1311], ["Mo", 0.1578, 0.1595, 0.0598], ["Te", 0.8264, 0.827, 0.9839], ["Te", 0.8247, 0.825, 0.1314], ["Mo", 0.3262, 0.4937, 0.0587], ["Te", 0.9928, 0.1592, 0.9855], ["Te", 0.9916, 0.1598, 0.1327], ["Mo", 0.4923, 0.8275, 0.0579], ["Te", 0.1593, 0.4935, 0.9856], ["Te", 0.1603, 0.4944, 0.1319], ["Mo", 0.4925, 0.3251, 0.0576], ["Te", 0.1593, 0.9944, 0.9856], ["Te", 0.1592, 0.9923, 0.1318], ["Mo", 0.6602, 0.6603, 0.0566], ["Te", 0.3233, 0.3239, 0.9868], ["Te", 0.3275, 0.3276, 0.132], ["Mo", 0.8262, 0.9928, 0.0585], ["Te", 0.492, 0.6604, 0.9846], ["Te", 0.4953, 0.661, 0.1301], ["Mo", 0.6602, 0.1607, 0.0578], ["Te", 0.3254, 0.8269, 0.9842], ["Te", 0.326, 0.8262, 0.1317], ["Mo", 0.827, 0.4932, 0.0567], ["Te", 0.4925, 0.1584, 0.9841], ["Te", 0.4934, 0.16, 0.1313], ["Mo", 0.992, 0.8264, 0.0583], ["Te", 0.6584, 0.4915, 0.9839], ["Te", 0.6596, 0.4933, 0.1287], ["Mo", 0.9928, 0.3264, 0.0588], ["Te", 0.66, 0.9933, 0.9848], ["Te", 0.6593, 0.9938, 0.1313], ["O", 0.8355, 0.0215, 0.7351], ["Al", 0.5489, 0.4914, 0.826], ["O", 0.4072, 0.7277, 0.5891], ["Hf", 0.9698, 0.9757, 0.7845], ["O", 0.4835, 0.5153, 0.425], ["O", 0.2846, 0.6121, 0.3643], ["O", 0.8808, 0.9496, 0.6414], ["O", 0.3339, 0.4137, 0.3315], ["Hf", 0.8633, 0.7086, 0.5126], ["O", 0.9225, 0.6018, 0.5565], ["O", 0.9995, 0.1704, 0.6115], ["O", 0.365, 0.8658, 0.3659], ["Al", 0.153, 0.543, 0.4052], ["O", 0.7345, 0.285, 0.3959], ["Al", 0.4364, 0.3952, 0.3768], ["O", 0.1339, 0.421, 0.4472], ["Hf", 0.7804, 0.9685, 0.4514], ["Hf", 0.0539, 0.3591, 0.6211], ["O", 0.5072, 0.3497, 0.7898], ["O", 0.8771, 0.5189, 0.4587], ["O", 0.096, 0.8112, 0.3574], ["O", 0.8023, 0.3158, 0.7021], ["O", 0.1476, 0.5797, 0.5338], ["O", 0.4592, 0.5773, 0.5372], ["O", 0.9873, 0.881, 0.8535], ["Al", 0.5463, 0.9924, 0.4986], ["Hf", 0.7009, 0.0949, 0.7418], ["Hf", 0.9541, 0.0048, 0.5643], ["O", 0.0954, 0.0719, 0.3293], ["O", 0.6875, 0.0257, 0.6658], ["O", 0.5665, 0.9411, 0.775], ["O", 0.8301, 0.8139, 0.7495], ["O", 0.8723, 0.1726, 0.4111], ["Al", 0.3382, 0.507, 0.8076], ["O", 0.6055, 0.2016, 0.6181], ["O", 0.4319, 0.9474, 0.6799], ["Hf", 0.7018, 0.4222, 0.4178], ["Al", 0.3733, 0.6137, 0.6465], ["O", 0.647, 0.0193, 0.4375], ["O", 0.0562, 0.3018, 0.3271], ["O", 0.3229, 0.354, 0.5036], ["O", 0.046, 0.5518, 0.6473], ["O", 0.5109, 0.6896, 0.3552], ["O", 0.7247, 0.688, 0.3495], ["O", 0.0141, 0.2728, 0.6986], ["O", 0.174, 0.4402, 0.8469], ["O", 0.8892, 0.3594, 0.5921], ["O", 0.584, 0.1812, 0.7402], ["Hf", 0.6165, 0.5108, 0.6339], ["Hf", 0.259, 0.4809, 0.5202], ["O", 0.8037, 0.8505, 0.5141], ["Hf", 0.9782, 0.639, 0.3928], ["O", 0.1691, 0.9999, 0.4274], ["O", 0.5296, 0.3745, 0.572], ["Hf", 0.5322, 0.4759, 0.5037], ["Al", 0.7419, 0.1905, 0.4488], ["Al", 0.62, 0.6642, 0.4017], ["O", 0.2425, 0.4769, 0.6099], ["O", 0.8055, 0.2526, 0.283], ["O", 0.6258, 0.9263, 0.5349], ["O", 0.2826, 0.6691, 0.6851], ["O", 0.4474, 0.9567, 0.5605], ["Hf", 0.4036, 0.8032, 0.7433], ["Al", 0.7575, 0.3213, 0.6356], ["Hf", 0.0544, 0.2844, 0.7792], ["O", 0.14, 0.0877, 0.545], ["Hf", 0.2435, 0.176, 0.4743], ["O", 0.1156, 0.663, 0.8547], ["O", 0.9343, 0.679, 0.7877], ["O", 0.4816, 0.5404, 0.7736], ["Hf", 0.4319, 0.756, 0.4095], ["O", 0.1497, 0.6818, 0.4288], ["Hf", 0.5074, 0.2056, 0.5449], ["Al", 0.8758, 0.3682, 0.7656], ["O", 0.5832, 0.4188, 0.3549], ["O", 0.8686, 0.9315, 0.3972], ["O", 0.6452, 0.8105, 0.6129], ["Al", 0.6359, 0.351, 0.7506], ["Hf", 0.5378, 0.9081, 0.619], ["O", 0.2132, 0.7963, 0.5992], ["O", 0.4026, 0.8818, 0.4627], ["Hf", 0.4564, 0.1291, 0.6754], ["Hf", 0.0204, 0.9252, 0.3786], ["O", 0.9512, 0.764, 0.44], ["O", 0.5443, 0.3481, 0.686], ["Al", 0.9521, 0.1029, 0.6779], ["O", 0.9962, 0.8567, 0.5595], ["O", 0.0756, 0.34, 0.5387], ["O", 0.3228, 0.247, 0.3983], ["O", 0.4152, 0.4761, 0.8658], ["O", 0.0394, 0.4586, 0.7744], ["Hf", 0.2944, 0.7639, 0.5332], ["O", 0.4493, 0.5054, 0.663], ["Al", 0.0008, 0.2528, 0.4723], ["O", 0.7609, 0.4681, 0.6335], ["Al", 0.8436, 0.6835, 0.7228], ["Hf", 0.6124, 0.7521, 0.5387], ["O", 0.6803, 0.6185, 0.5585], ["O", 0.3488, 0.1025, 0.5018], ["Hf", 0.1571, 0.7355, 0.6741], ["O", 0.3613, 0.6086, 0.2532], ["Al", 0.1566, 0.5746, 0.8164], ["O", 0.7231, 0.5277, 0.7443], ["O", 0.2497, 0.9349, 0.8666], ["Hf", 0.9039, 0.3016, 0.3502], ["O", 0.1976, 0.8515, 0.5047], ["O", 0.1152, 0.9448, 0.7664], ["O", 0.7709, 0.3958, 0.803], ["Hf", 0.1138, 0.8085, 0.8187], ["Al", 0.1754, 0.0364, 0.7074], ["O", 0.2489, 0.371, 0.7625], ["O", 0.6996, 0.5936, 0.4571], ["Hf", 0.1627, 0.2413, 0.358], ["O", 0.6932, 0.56, 0.8561], ["Hf", 0.4048, 0.3722, 0.7258], ["O", 0.694, 0.541, 0.2491], ["O", 0.0096, 0.4886, 0.3693], ["O", 0.9083, 0.0928, 0.5048], ["O", 0.3199, 0.6418, 0.7966], ["O", 0.2228, 0.7921, 0.7546], ["O", 0.0249, 0.1386, 0.8221], ["Al", 0.9216, 0.5782, 0.6279], ["Al", 0.7061, 0.5563, 0.3183], ["Al", 0.3733, 0.5728, 0.3196], ["O", 0.367, 0.1132, 0.6038], ["O", 0.857, 0.2229, 0.788], ["O", 0.1712, 0.9374, 0.6563], ["Hf", 0.2012, 0.9595, 0.572], ["O", 0.9656, 0.6969, 0.6774], ["O", 0.5616, 0.3341, 0.4721], ["O", 0.0691, 0.0911, 0.7155], ["O", 0.3264, 0.17, 0.7128], ["Hf", 0.9626, 0.4696, 0.5216], ["Al", 0.7961, 0.5506, 0.8114], ["O", 0.8208, 0.5325, 0.3516], ["O", 0.3409, 0.652, 0.4745], ["Hf", 0.2378, 0.8773, 0.4251], ["O", 0.1003, 0.1955, 0.4361], ["O", 0.514, 0.7655, 0.6919], ["O", 0.6091, 0.7789, 0.4476], ["O", 0.7303, 0.6801, 0.6692], ["O", 0.6231, 0.1606, 0.5019], ["Hf", 0.7258, 0.8434, 0.6881], ["O", 0.8811, 0.3041, 0.4843], ["H", 0.68, 0.4621, 0.2351], ["H", 0.332, 0.8363, 0.3298], ["H", 0.4354, 0.641, 0.231], ["H", 0.7178, 0.2273, 0.2814], ["H", 0.2877, 0.0242, 0.8616], ["H", 0.3788, 0.4275, 0.8988], ["H", 0.1677, 0.4286, 0.8863], ["H", 0.0204, 0.9309, 0.8861]]}, "structure_after_r2scan": {"lattice_angstrom": [[12.271, 0.0, 0.0], [-6.135, 10.627, 0.0], [0.0, 0.0, 24.488]], "sites_fractional": [["Mo", 0.0888, 0.6454, 0.0535], ["Te", 0.7554, 0.2961, 0.9764], ["Te", 0.7556, 0.2974, 0.1301], ["Mo", 0.2708, 0.9627, 0.0542], ["Te", 0.9228, 0.6303, 0.9763], ["Te", 0.9218, 0.6291, 0.1301], ["Mo", 0.087, 0.1459, 0.0544], ["Te", 0.7557, 0.7962, 0.9763], ["Te", 0.7546, 0.7949, 0.1305], ["Mo", 0.27, 0.4628, 0.0539], ["Te", 0.9205, 0.1287, 0.9772], ["Te", 0.9203, 0.1292, 0.1309], ["Mo", 0.4066, 0.7831, 0.0545], ["Te", 0.0884, 0.4628, 0.9871], ["Te", 0.0883, 0.4631, 0.1211], ["Mo", 0.4053, 0.28, 0.054], ["Te", 0.0884, 0.9639, 0.9887], ["Te", 0.0873, 0.9624, 0.121], ["Mo", 0.5899, 0.6446, 0.0529], ["Te", 0.2535, 0.295, 0.978], ["Te", 0.2549, 0.2968, 0.131], ["Mo", 0.7704, 0.9624, 0.0538], ["Te", 0.4217, 0.6329, 0.978], ["Te", 0.424, 0.6302, 0.1286], ["Mo", 0.5893, 0.1461, 0.0536], ["Te", 0.2561, 0.7973, 0.9772], ["Te", 0.2541, 0.7958, 0.131], ["Mo", 0.7713, 0.4629, 0.0529], ["Te", 0.4217, 0.1293, 0.9775], ["Te", 0.4223, 0.1299, 0.1305], ["Mo", 0.9052, 0.7795, 0.0536], ["Te", 0.5878, 0.4609, 0.9864], ["Te", 0.5884, 0.4616, 0.1194], ["Mo", 0.9059, 0.2806, 0.0537], ["Te", 0.5885, 0.9634, 0.9869], ["Te", 0.5893, 0.9645, 0.121], ["O", 0.8544, 0.0298, 0.7363], ["Al", 0.5688, 0.4981, 0.8285], ["O", 0.4279, 0.7373, 0.5918], ["Hf", 0.988, 0.9827, 0.7853], ["O", 0.5, 0.5213, 0.4269], ["O", 0.2997, 0.6068, 0.3731], ["O", 0.9006, 0.9578, 0.6434], ["O", 0.3527, 0.4204, 0.3316], ["Hf", 0.8834, 0.7172, 0.5152], ["O", 0.9463, 0.6078, 0.554], ["O", 0.0087, 0.1781, 0.6126], ["O", 0.3724, 0.8617, 0.3687], ["Al", 0.1559, 0.5468, 0.403], ["O", 0.7526, 0.2927, 0.3964], ["Al", 0.4525, 0.4017, 0.3781], ["O", 0.1111, 0.4358, 0.4539], ["Hf", 0.7949, 0.9744, 0.4545], ["Hf", 0.0722, 0.372, 0.6235], ["O", 0.5278, 0.3581, 0.7909], ["O", 0.8941, 0.5202, 0.4554], ["O", 0.1099, 0.8198, 0.3583], ["O", 0.8276, 0.3131, 0.6991], ["O", 0.1702, 0.5879, 0.5413], ["O", 0.4788, 0.5808, 0.5435], ["O", 0.0004, 0.8807, 0.8528], ["Al", 0.5601, 0.9971, 0.4989], ["Hf", 0.7231, 0.1055, 0.742], ["Hf", 0.9703, 0.0134, 0.5664], ["O", 0.1083, 0.0804, 0.3317], ["O", 0.7087, 0.035, 0.6662], ["O", 0.5874, 0.952, 0.7755], ["O", 0.8519, 0.8213, 0.7485], ["O", 0.8886, 0.1826, 0.4131], ["Al", 0.3584, 0.5152, 0.8099], ["O", 0.6239, 0.2072, 0.618], ["O", 0.4522, 0.9566, 0.681], ["Hf", 0.717, 0.4293, 0.4171], ["Al", 0.3976, 0.6252, 0.6499], ["O", 0.6617, 0.024, 0.4381], ["O", 0.081, 0.323, 0.3358], ["O", 0.3408, 0.3635, 0.5052], ["O", 0.0692, 0.5541, 0.6516], ["O", 0.5251, 0.6943, 0.3571], ["O", 0.7433, 0.6962, 0.3516], ["O", 0.04, 0.2835, 0.7003], ["O", 0.1932, 0.448, 0.8485], ["O", 0.9141, 0.3805, 0.592], ["O", 0.6067, 0.193, 0.7398], ["Hf", 0.6388, 0.5179, 0.6352], ["Hf", 0.281, 0.4914, 0.5279], ["O", 0.8209, 0.8582, 0.5167], ["Hf", 0.9892, 0.6464, 0.3909], ["O", 0.1806, 0.0069, 0.4299], ["O", 0.5497, 0.3821, 0.5732], ["Hf", 0.5515, 0.4828, 0.5051], ["Al", 0.7547, 0.1951, 0.4493], ["Al", 0.6365, 0.6704, 0.4028], ["O", 0.2647, 0.4855, 0.614], ["O", 0.8333, 0.2523, 0.2823], ["O", 0.6419, 0.9324, 0.5347], ["O", 0.3047, 0.6794, 0.6872], ["O", 0.4654, 0.966, 0.5617], ["Hf", 0.4243, 0.8135, 0.7451], ["Al", 0.7772, 0.3254, 0.6343], ["Hf", 0.076, 0.2932, 0.7812], ["O", 0.156, 0.0966, 0.5474], ["Hf", 0.2577, 0.1849, 0.4767], ["O", 0.1316, 0.6702, 0.8549], ["O", 0.9564, 0.6867, 0.7832], ["O", 0.5025, 0.5495, 0.7763], ["Hf", 0.4455, 0.7568, 0.4137], ["O", 0.1587, 0.6856, 0.4302], ["Hf", 0.5228, 0.2117, 0.5455], ["Al", 0.8985, 0.3762, 0.7628], ["O", 0.5976, 0.4267, 0.3544], ["O", 0.8843, 0.9386, 0.4009], ["O", 0.6653, 0.8221, 0.614], ["Al", 0.6541, 0.3602, 0.7511], ["Hf", 0.5582, 0.9195, 0.62], ["O", 0.2318, 0.8051, 0.6023], ["O", 0.416, 0.8849, 0.4644], ["Hf", 0.4755, 0.1383, 0.6763], ["Hf", 0.0347, 0.9321, 0.3798], ["O", 0.9688, 0.7706, 0.4421], ["O", 0.5627, 0.3546, 0.6867], ["Al", 0.9706, 0.1125, 0.6791], ["O", 0.0139, 0.8648, 0.5614], ["O", 0.0961, 0.3475, 0.5416], ["O", 0.3388, 0.2543, 0.4006], ["O", 0.4319, 0.4766, 0.8671], ["O", 0.0609, 0.4675, 0.7746], ["Hf", 0.3115, 0.7708, 0.5368], ["O", 0.4721, 0.515, 0.6653], ["Al", 0.011, 0.2593, 0.4745], ["O", 0.7809, 0.4728, 0.634], ["Al", 0.8657, 0.6921, 0.7193], ["Hf", 0.6294, 0.7581, 0.541], ["O", 0.701, 0.6261, 0.5592], ["O", 0.363, 0.1115, 0.5033], ["Hf", 0.1743, 0.7396, 0.6764], ["O", 0.3502, 0.6227, 0.2626], ["Al", 0.1756, 0.5823, 0.8179], ["O", 0.741, 0.5374, 0.7419], ["O", 0.2663, 0.9453, 0.8657], ["Hf", 0.9182, 0.3099, 0.3511], ["O", 0.2149, 0.8587, 0.5072], ["O", 0.1345, 0.9543, 0.7673], ["O", 0.7931, 0.4062, 0.7986], ["Hf", 0.1312, 0.8162, 0.8191], ["Al", 0.1947, 0.0469, 0.7091], ["O", 0.2706, 0.3799, 0.7642], ["O", 0.7179, 0.5981, 0.4579], ["Hf", 0.1818, 0.2507, 0.3596], ["O", 0.7164, 0.5676, 0.8551], ["Hf", 0.4254, 0.3819, 0.7277], ["O", 0.706, 0.5625, 0.2475], ["O", 0.0224, 0.5021, 0.3626], ["O", 0.9276, 0.0994, 0.5057], ["O", 0.3396, 0.6498, 0.7988], ["O", 0.2434, 0.8023, 0.7556], ["O", 0.0429, 0.1454, 0.8233], ["Al", 0.9446, 0.5745, 0.6249], ["Al", 0.7187, 0.5648, 0.3168], ["Al", 0.3855, 0.5781, 0.3226], ["O", 0.385, 0.122, 0.6052], ["O", 0.8784, 0.2325, 0.7886], ["O", 0.1892, 0.948, 0.6577], ["Hf", 0.2173, 0.9669, 0.5744], ["O", 0.9835, 0.6982, 0.6731], ["O", 0.5785, 0.3414, 0.4724], ["O", 0.087, 0.0991, 0.7164], ["O", 0.346, 0.1798, 0.7142], ["Hf", 0.9893, 0.4755, 0.5154], ["Al", 0.8179, 0.5612, 0.8087], ["O", 0.8323, 0.5393, 0.35], ["O", 0.3616, 0.6583, 0.4808], ["Hf", 0.2489, 0.881, 0.4274], ["O", 0.1223, 0.2191, 0.4384], ["O", 0.5341, 0.7726, 0.6941], ["O", 0.625, 0.7822, 0.4499], ["O", 0.7519, 0.6909, 0.6673], ["O", 0.6319, 0.1637, 0.5003], ["Hf", 0.7454, 0.8515, 0.6891], ["O", 0.8836, 0.2975, 0.492], ["H", 0.6693, 0.4874, 0.2259], ["H", 0.3415, 0.8344, 0.3321], ["H", 0.3889, 0.6241, 0.2285], ["H", 0.7523, 0.2151, 0.2654], ["H", 0.3009, 0.0348, 0.8655], ["H", 0.3906, 0.4241, 0.8984], ["H", 0.1791, 0.4303, 0.8874], ["H", 0.0299, 0.9244, 0.8874]]}, "definitions": "The barrier for holes is the channel's valence edge less the insulator's, and that for electrons is the insulator's conduction edge less the channel's. By our own rule, the glass's valence edge passes over one filled level for every 20 anions, which in oxides usually puts it 0.2 to 0.7 eV under the highest, and with nitrogen can put it further. Its conduction edge passes over up to as many empty levels that are spread over fewer than ten atoms.", "run_times": ["r²SCAN and HSE06 on the channel in our DFT code, 2 runs (3 to 12 atoms): 17 to 235 s each on 16 vCPUs (AMD EPYC, Intel Xeon).", "melt, quench and vibrations of the glass with PET-MAD, 6 runs (112 atoms): 1,629 to 2,533 s each on 4 vCPUs (AMD EPYC).", "r²SCAN relaxation of the glass in our DFT code, 6 runs (112 atoms): 223 to 724 s each on 16 vCPUs (AMD EPYC, Intel Xeon).", "levels of the glass in our DFT code, once with HSE06 and twice with dielectric-dependent PBE0, 6 runs (112 atoms): 414 to 774 s each on 16 vCPUs (AMD EPYC, Intel Xeon).", "melt and quench of the film with PET-MAD, 16 runs (152 atoms): 2,379 to 5,106 s each on 4 vCPUs (AMD EPYC).", "relaxation of the sheet on the film with PET-MAD and D3, 16 runs (188 atoms): 574 to 881 s each on 4 vCPUs (AMD EPYC).", "r²SCAN+rVV10 relaxation of the stack in our DFT code, 16 runs (188 atoms): 121 to 443 s each on 16 vCPUs (AMD EPYC, Intel Xeon)."]}